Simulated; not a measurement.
{"formula": "HgRh2Se4", "space_group": "Fd-3m", "property": "point defect", "of": {"defect": "Hg on Rh's site"}, "method": {"name": "HSE06 supercell at one k-point, with the atoms held where r²SCAN left them after a search in PBEsol, and corrected for its size", "program": "VASP 6.6.1, with our DFT code for the band gap and the permittivities, our DFT code for the step to the valence-band top, and pydefect 0.10.1 for the correction", "known_error": "This sort of defect wasn't checked systematically, but donors' levels deeper than 0.1 eV were 0.3 eV from measured ones on average, and anion vacancies' 0.5 eV. Any check of this hybrid's levels against measurement, here or in the notes, used r²SCAN's step from the supercell's highest filled level to the valence-band top. None was repeated with the hybrid's own step, which is used here. That step is calculated in our DFT code, and is taken to be the same in VASP."}, "notes": ["Charges from +3 to −1 were calculated, in a supercell of 56 atoms whose images lie 10.7 Å apart. There, at one mean-value k-point, away from Γ, VASP relaxed 14 defect structures with PBEsol, and then, with r²SCAN, the best at each charge that the defect held. A relaxation stops, often at its first step in the second functional, once it is predicted to gain under 4 meV more in the first or 8 meV in the second, and that gain is counted. One that runs out of steps may have up to 50 meV left. The size correction (after Kumagai and Oba) uses a static permittivity of 19.0, from our DFT code's perturbation theory with r²SCAN. That functional gives this crystal a direct gap of only 0.50 eV, so the permittivity is a rough one, from a coarse k-mesh that avoids the points of high symmetry.", "This method has missed carriers that trap themselves on low-spin Co in its oxides, so it may miss one on Rh here, and a level near a band edge may in truth be deeper.", "Each charge's spin was chosen at a k-point that splits degenerate levels, and in PBEsol unless another came close there, so a higher one may be the true one. Only the nearest neighbours are listed, so longer bonds may be left out."], "caution": "Some of these results are doubtful; see the notes after them.", "structure": {"origin_choice": 2, "cell": {"a": 10.717}, "sites": [["Hg", "8a", 0.125, 0.125, 0.125], ["Rh", "16d", 0.5, 0.5, 0.5], ["Se", "32e", 0.268, 0.268, 0.268]], "relaxed_in": "r²SCAN", "starting_structure": "a calculated one, made by putting other elements into a structure from the Materials Project or the Crystallography Open Database and relaxing it with the learned potential PET-OMat"}, "values": {"host_band_gap_eV": 0.95, "stable_charges": [1, 0, -1], "transition_levels": [{"charges": "+1/0", "above_valence_band_eV": null, "below_conduction_band_eV": null}, {"charges": "0/-1", "above_valence_band_eV": 0.39, "below_conduction_band_eV": 0.56}]}, "ground_state": {"method": "r²SCAN", "program": "our DFT code", "energy_above_hull_meV_per_atom": 2, "magnetic_order": "none"}, "notes_on_the_results": {"notes": ["VASP then ran HSE06 on five of the defect's structures and on the perfect cell, with the atoms held. Those are the states that were stable in r²SCAN or might become so, and the hybrid hasn't tested any other charge. The valence-band top is the perfect cell's highest level, moved by HSE06's own step from its k-point to the true top, and the gap of 1.0 eV is HSE06's by our DFT code. These values leave out spin–orbit coupling, which narrows the ground state's gap by 0.09 eV. The step from the perfect cell's highest filled level to the valence-band top is 0.05 eV, by two HSE06 runs in our DFT code on r²SCAN's structures: the perfect supercell at its one k-point, and the crystal's own cell on a k-mesh. Having only one k-point shifts that level, usually downwards through the exact exchange, and counting the step from it cancels that error.", "A carrier that is widely spread in r²SCAN isn't shown to be localised in the hybrid. In so small a cell its exchange with itself and the size correction then make its level too deep, so that isn't settled.", "As the Fermi level rises through the gap, the defect's charge goes from +1 to 0, then −1. (+1/0) isn't settled, and came out 0.11 eV above the valence-band top and 0.84 eV below the conduction-band bottom. (0/−1) lies 0.39 eV above the valence-band top and 0.56 eV below the conduction-band bottom.", "Counting from the valence-band top, the study from r²SCAN's energies, in the same gap, has (+1/−1) at 0.26 eV.", "At a charge of −1, it has 6 Se at 2.72 to 2.75 Å, where Rh had 6 Se at 2.50 Å. At a charge of 0, with one unpaired electron and 59% of the atoms' spin on four Se, it has 6 Se at 2.72 to 2.76 Å, where Rh had 6 Se at 2.50 Å. At a charge of +1, with two unpaired electrons and 65% of the atoms' spin on six Se and one Hg, it has 6 Se at 2.73 to 2.76 Å, where Rh had 6 Se at 2.50 Å.", "The remaining notes are on the crystal's structure and ground state.", "In r²SCAN, a gap as narrow as this crystal's is often half the real one, or less."]}, "run_times": {"this_property": ["Our DFT code, r²SCAN single point (14 atoms, 3×3×3 k-mesh): 9 s on 4 vCPUs (Intel Xeon).", "Our DFT code, HSE06 single point with band energies (14 atoms, 4×4×4 k-mesh, bands at 2 k-points): 2.0 min on 16 vCPUs (Intel Xeon).", "Our DFT code, HSE06 single point (14 atoms, 4×4×4 k-mesh): 22 s on 16 vCPUs (AMD EPYC).", "Our DFT code, r²SCAN single point with band energies (14 atoms, 4×4×4 k-mesh, bands at 4 k-points): 17 s on 4 vCPUs (Intel Xeon).", "Our DFT code, r²SCAN DFPT permittivity and Born charges with their ground state (14 atoms, 3×3×3 k-mesh): 8.6 min on 4 vCPUs (Intel Xeon).", "Our DFT code, r²SCAN DFPT Γ-point phonons with their ground state (14 atoms, 3×3×3 k-mesh): 14 min on 16 vCPUs (Intel Xeon).", "pydefect, finite-size charge corrections, 20 runs: 2 to 3 s each on 4 vCPUs, summing to 45 s.", "Our DFT code, HSE06 single point of the perfect supercell for the step to the valence-band top (56 atoms, 1 k-point): 50 s on 16 vCPUs (Intel Xeon).", "Our DFT code, HSE06 single point with band edges for the step to the valence-band top (14 atoms, 80 k-points): 1.8 min on 16 vCPUs (Intel Xeon).", "Its runs, timed or not, include those on the perfect crystal, and the semilocal search for the defect's structures."]}}